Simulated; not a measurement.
{"formula": "V2O5", "space_group": "C2/m", "property": "surface energy and band edges", "of": {"face": "(0 0 1)", "termination": "O, with V at 1.58 Å beneath it as cut"}, "method": {"name": "r²SCAN+rVV10 on a slab, with HSE06 for the band edges that are marked so", "program": "dft", "known_error": "In our tests on ten faces, ionisation energies were on average 0.4 eV off in HSE06 and 0.8 in r²SCAN, and up to 1.1 and 1.7 too low (MgO), and seven faces' affinities 0.3 and 0.4 eV off on average, and up to 0.9 and 1.2; the surface energy is untested."}, "notes": ["The cut breaks no bond between nearest neighbours.", "The slab is bare and stoichiometric. A learned potential (PET-OMat) chose its cut and starting positions, from which r²SCAN+rVV10 relaxed it, with its middle held. A reconstruction may have been missed.", "The remaining notes are on the crystal's structure and ground state.", "The gap in r²SCAN+rVV10 is typically 20 to 30% too narrow, by our tests."], "caution": "The crystal's structure or ground state is in some doubt; see the notes after the results.", "values": {"surface_energy_J_per_m2": 0.26, "ionisation_energy_eV": 8.75, "electron_affinity_eV": 6.84, "ionisation_energy_hse06_eV": 9.49, "electron_affinity_hse06_eV": 6.35, "gap_at_face_eV": 1.91, "tensile_surface_stress_averaged_over_directions_N_per_m": 0.8, "outer_atoms_move_out_from_slab_middle_A": {"O": 0.01}}, "measured": ["Measured on V2O5 (Pmmn): electron affinity 6.46 eV."], "structure": {"cell": {"a": 11.509, "b": 3.539, "c": 4.241, "beta": 90.38}, "sites": [["V", "4i", 0.1483, 0, 0.1091], ["O", "2a", 0, 0, 0], ["O", "4i", 0.1467, 0, 0.4811], ["O", "4i", 0.3186, 0, 0.9988]], "relaxed_in": "r²SCAN+rVV10", "starting_structure": "a calculated one from the Alexandria database", "slab": {"atoms": 42, "thickness_A": 25.4, "surface_cell": {"a": 3.54, "b": 6.02, "gamma": 72.9}}}, "ground_state": {"method": "r²SCAN+rVV10", "program": "dft", "energy_above_hull_meV_per_atom": 15, "magnetic_order": "none"}, "notes_on_the_results": {"notes": ["The remaining notes are on the crystal's structure and ground state.", "The crystal's relaxation moved far from the starting structure.", "The crystal's relaxation began in space group P-1 with 14 atoms in the primitive cell, and ended within 0.03 Å of the higher symmetry of space group C2/m.", "The crystal lies 15 meV per atom above another structure of this formula, one from our own calculations in space group P4/n."]}, "run_times": {"this_property": ["The learned potential PET-OMat, first guess at the structure, which DFT may not use (7 atoms): 10 s on 4 vCPUs (AMD EPYC).", "The learned potential PET-OMat, screening and relaxations of candidate slabs, 2 runs (at most 128 atoms): 2.5 min (1 face) and 4.5 min (14 faces) on 16 vCPUs.", "r²SCAN+rVV10 relaxation in a fixed cell, 4 runs (cell with vacuum): from 14 s (42 atoms, 15 k-points, 3 steps) to 25 s (56 atoms, 9 k-points, 7 steps) on 16 vCPUs, summing to 79 s.", "r²SCAN+rVV10 single point, 5 runs (cell with vacuum): from 6 s (35 atoms, 6 k-points) to 15 s (56 atoms, 12 k-points) on 16 vCPUs, summing to 61 s.", "r²SCAN+rVV10 single point, 3 runs: from 7 s (7 atoms, 6×6×6 k-mesh) to 14 s (28 atoms, 8 k-points, cell with vacuum) on 4 vCPUs (AMD EPYC), summing to 28 s.", "r²SCAN+rVV10 single point with band energies, 2 runs (cell with vacuum): 29 s (42 atoms, 36 k-points, bands at 31 k-points) and 40 s (56 atoms, 12 k-points, bands at 29 k-points) on 16 vCPUs (AMD EPYC).", "r²SCAN+rVV10 single point with band energies, 2 runs (7 atoms, bands at 1 k-point): 5 s (120 k-points) and 5 s (72 k-points) on 4 vCPUs (AMD EPYC).", "HSE06 single point with band energies (7 atoms, 120 k-points, bands at 3 k-points): 8 s on 16 vCPUs (AMD EPYC).", "HSE06 single point, 2 runs (cell with vacuum): 21 s (28 atoms, 8 k-points) and 24 s (35 atoms, 6 k-points) on 16 vCPUs (AMD EPYC).", "Together these used 3.1 vCPU-hours.", "These runs were for 2 cuts of its faces together."]}}